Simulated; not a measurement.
{"series": "TiCl* → Ti* + Cl* on C54-TiSi₂(111)", "what_changes": "the layer that covers the face", "about": "These values are gathered from the members' own records, and the series may have further members that aren't given here. A pair of members is compared in the methods that have both. The methods disagree on it if two put it in opposite orders, each by more than any stated margin, and it's otherwise too close to tell if one is within that margin. Signs are counted likewise. A percentage is null where the mean size is within the margin. Agreement between methods doesn't show that they're right.", "quantities": [{"quantity": "the top above the reactants, in eV", "methods_and_checks": ["Plane-wave PAW DFT. rev-vdW-DF2 made the structures and vibrations, from starts that learned potentials proposed, and r²SCAN+rVV10, optB88-vdW and RPBE are single points on those structures. optB88-vdW is close kin to rev-vdW-DF2, so their agreement shows little. RPBE has no dispersion, so it binds large fragments too weakly, to the slab and to each other. A star marks what is adsorbed. Energies are electronic, with no zero-point energy unless they say so. PET-MAD ran with D3 dispersion. A covered cell keeps its whole layer, and no barrier to getting through that is counted. Against 15 barriers of small molecules on Ru, Rh, Ir and NiAl, derived from measurements (three are those of functionals that match molecular beams, one of them RPBE), the mean absolute error was 0.41 eV (46% of the mean size) in rev-vdW-DF2, 0.50 (55%) in r²SCAN+rVV10, 0.35 (39%) in optB88-vdW and 0.16 (18%) in RPBE. On average rev-vdW-DF2 put the 7 from the gas 0.56 eV (77%) too low, the 5 splittings on the surface 0.29 eV (31%) too low and the 3 recombinations 0.28 eV (22%) too high. In rev-vdW-DF2, 29 differences between them of over 0.2 eV (0.87 on average) were 58% off, and 86% had the right sign. So rev-vdW-DF2 missed our pass mark (0.2 eV and 25%, with differences under 50% off and 85% right in sign). RPBE met it. Trends between faces are barely tested. No measured case had a halogen, a precursor or a large ligand, or was on Mo or a silicide. That check is of clean faces. Among spectators only two values were checked, water's binding among O on Ru and CO's barrier to burning among O on Rh (with 0.44 of a layer, against the measured 0.5), and the mean absolute error was 0.18 eV (20% of the mean size) in rev-vdW-DF2, 0.33 (37%) in r²SCAN+rVV10, 0.18 (21%) in optB88-vdW and 0.27 (30%) in RPBE. These are too few for a pass."], "members": [{"member": "none", "r²SCAN+rVV10": 1.26, "optB88-vdW": 1.29, "RPBE": 1.39}, {"member": "Si*, 12 in the cell, or 8.8 a nm²", "rev-vdW-DF2": 1.05, "r²SCAN+rVV10": 1.07, "optB88-vdW": 1.09, "RPBE": 1.06}]}]}